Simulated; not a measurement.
{"formula": "AcSiBO5", "space_group": "P3_121", "property": "relaxed structure and formation energy", "method": {"name": "r²SCAN", "program": "dft", "known_error": "On oxides and halides in our tests, it missed measured formation enthalpies by 0.07 eV per atom and volumes by 1% on average."}, "notes": ["A learned potential took the relaxation's first steps, and DFT finished it. No distortion of lower symmetry was looked for, except any that an order of spins or orbitals brings, so the crystal may be unstable against one.", "The values with spin–orbit coupling rest on a further run, with no atom moved. All the others leave it out.", "The hull is built from a list of measured and predicted phases of these elements, in the same method. Most of those were relaxed by a learned potential and then loosely by DFT, which in a few left the potential's cell as it was.", "A label such as O1 counts that element's sites, in the structure's order.", "Actinium has no stable isotope, so this crystal is radioactive.", "The gap in r²SCAN is typically 20 to 30% too narrow, by our tests."], "values": {"formation_energy_eV_per_atom": -3.272, "energy_above_hull_meV_per_atom": 0, "cohesive_energy_eV_per_atom": 6.85, "band_gap_eV": 5.89, "gap_is_direct": true, "least_direct_gap_eV": 5.89, "density_g_per_cm3": 5.92, "volume_Å3_per_atom": 12.14, "magnetic_order": "none", "formation_energy_with_spin_orbit_eV_per_atom": -3.269, "band_gap_with_spin_orbit_eV": 5.89, "least_direct_gap_with_spin_orbit_eV": 5.89, "dimensions_of_bonding": 3, "is_polar": false, "nearest_neighbours_Å": {"B–O": 1.46, "Si–O": 1.6, "Ac–O": 2.48}, "neighbours": {"Ac": "10 O at 2.48 to 2.88 Å", "Si": "4 O (2 at 1.60 and 2 at 1.66 Å) [SiO₄ tetrahedron, angles 102 to 118°]", "B": "4 O (2 at 1.46 and 2 at 1.49 Å)", "O1": "2 B at 1.46 Å (129° apart) and 2 Ac at 2.88 Å", "O2": "1 Si at 1.60 Å and 2 Ac at 2.48 and 2.66 Å", "O3": "1 B at 1.49 Å, 1 Si at 1.66 Å (B–O–Si 126°) and 2 Ac at 2.79 and 2.81 Å"}, "shortest_distances_of_other_pairs_Å": {"Ac–Si": 3.44}, "lowest_mixture_of_other_formulas": [{"formula": "AcBO3", "space_group": "Pnma", "share_of_atoms": 0.625, "formation_energy_eV_per_atom": -3.366, "structure_is_by_analogy": true}, {"formula": "SiO2", "space_group": "P3_221", "share_of_atoms": 0.375, "formation_energy_eV_per_atom": -3.021, "structure_is_from": "the Materials Project"}], "energy_above_that_mixture_meV_per_atom": -35}, "structure": {"cell": {"a": 6.989, "c": 6.886}, "sites": [["Ac", "3a", 0.3949, 0, "1/3"], ["Si", "3b", 0.4086, 0, "5/6"], ["B", "3a", 0.8935, 0, "1/3"], ["O", "3b", 0.9633, 0, "5/6"], ["O", "6c", 0.1377, 0.5949, 0.3253], ["O", "6c", 0.1484, 0.3359, 0.029]], "relaxed_in": "r²SCAN", "before_relaxation": {"source": "a guess, made by putting other elements into another crystal's structure, and relaxing or resizing it with learned potentials", "space_group": "P3_1", "cell": {"a": 6.98, "c": 6.863}, "sites": [["Ac", "3a", 0.0009, 0.4068, 0], ["Si", "3a", 0.002, 0.4095, 0.4994], ["B", "3a", 0.1086, 0.1001, 0.3477], ["O", "3a", 0.014, 0.0498, 0.8665], ["O", "3a", 0.1416, 0.33, 0.3567], ["O", "3a", 0.1489, 0.5952, 0.6558], ["O", "3a", 0.3391, 0.1493, 0.3044], ["O", "3a", 0.5376, 0.3993, 0.6804]]}}, "notes_on_the_results": {"notes": ["The crystal's relaxation began in space group P3_1 with 24 atoms in the primitive cell, and ended within 0.03 Å of the higher symmetry of space group P3_121.", "Through its 10 O, Ac shares edges with 4 Ac, 2 Si and 4 B, and corners with 2 Ac and 4 Si. Through its 4 O, Si shares edges with 2 Ac, and corners with 4 Ac and 2 B. Through its 4 O, B shares edges with 4 Ac, and corners with 2 Si and 2 B (B–O–B 129°).", "The formation energy is relative to fcc Ac, diamond Si, α-rhombohedral B and O₂ molecules.", "No other structure of this formula was found to lie lower.", "The relaxed crystal is itself among the listed phases, one built by analogy with a form of LaSiBO₅.", "No moments survive from a start with parallel spins.", "The band gap is direct, at Γ."]}, "run_times": {"relaxation_and_ground_state": ["The learned potential PET-MAD, first guess at the structure, which DFT may not use (24 atoms): 16 s on 4 vCPUs (AMD EPYC).", "r²SCAN single point (24 atoms, 4×4×4 k-mesh, spin-polarised): 54 s on 16 vCPUs (Intel Xeon).", "r²SCAN single point (24 atoms, 3×3×3 k-mesh): 22 s on 4 vCPUs (Intel Xeon).", "r²SCAN relaxation, 3 runs (24 atoms): from 20 s (150 k-points, 2 steps) to 62 s (4×4×4 k-mesh, 5 steps) on 16 vCPUs, summing to 2.4 min.", "r²SCAN single point with band energies (24 atoms, 4×4×4 k-mesh, bands at 48 k-points): 35 s on 16 vCPUs (Intel Xeon).", "r²SCAN single point with band energies (24 atoms, 4×4×4 k-mesh, bands at 3 k-points): 26 s on 4 vCPUs (Intel Xeon).", "r²SCAN+SOC single point with band energies (24 atoms, 3×3×3 k-mesh, bands at 8 k-points): 2.1 min on 16 vCPUs (Intel Xeon).", "Together these used 1.7 vCPU-hours."]}}